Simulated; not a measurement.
{"title": "HBr splitting its H–Br bond, from starts over Al and N, on bare AlN(10-10)", "sort": "an etchant's dissociation", "process": "chemical etching, by neutral molecules or atoms in a vacuum, with no ions, light or solvent", "equation": "the surface + HBr(g) → Br (on 1 Al) + H (on 1 N)", "notation": "A star marks an atom that is bound to the rest of the solid, a dot a dangling bond, and (g) one molecule or atom in the gas.", "surface": "bare AlN(10-10).", "molecules": ["HBr, hydrogen bromide"], "series": [{"series": "A molecule parts over two of the surface's atoms (the proton's relay: none; the surface: bare AlN(10-10); the atoms to which its halves are drawn: Al and N)", "what_changes": "the etchant", "here": "HBr"}, {"series": "A molecule parts over two of the surface's atoms (the etchant: HBr; the proton's relay: none; the atoms to which its halves are drawn: a cation and N)", "what_changes": "the surface and its site", "here": "bare AlN(10-10); Al and N"}, {"series": "A molecule parts over two of the surface's atoms (the etchant: HBr; the proton's relay: none; the surface: bare AlN(10-10); the atoms to which its halves are drawn: Al and N; the earlier steps' gas: HBr)", "what_changes": "the number of earlier steps on that atom", "here": "0"}], "method": {"slab": "The slab was cut from the bulk crystal, with 4 bilayers and a bare, relaxed back. The lowest 2 are held. For this record DFT relaxed all but the 48 held atoms of the slab's 96 (Al₄₈N₄₈), in a periodic cell of 10.56 by 9.95 Å at 118° (0.93 nm²) that is 25 Å high. The cell's sides and the held atoms' places were set beforehand, with our DFT code, another plane-wave PAW code.", "dft": "Plane-wave PAW DFT in VASP 6.6.1, with a cutoff of 500 eV, the Γ point alone, Gaussian smearing of 0.01 eV and a dipole correction. Each gas is one molecule in a box, at the same cutoff. The PAW datasets are VASP's Al, Br_GW, H_GW and N_GW_new, whose projectors are applied in real space on slabs. Structures were converged on r²SCAN+rVV10's own forces, to 0.03 eV/Å unless a doubt says otherwise, by our optimiser, in which a learned potential only chooses the next point. Each energy is then a single point from a fresh start, with its total moment held at a whole number. Where a closed shell on a slab had orbitals that polarise easily, or a narrow gap, a start with opposed moments was tried too, and a triplet if that won, if the gap was narrow or, in r²SCAN+rVV10, if one atom had filled and empty levels close together. A molecule with a small gap was tried at other total moments. Other methods began from r²SCAN+rVV10's moments, and on a slab kept an open shell's total. The lowest state is given, and that search can miss a lower one. The values in HSE06-D3(BJ), rev-vdW-DF2 and RPBE are such single points on r²SCAN+rVV10's structures, and not those methods' own minima or saddles. RPBE has no dispersion term, so can put a state that dispersion binds, as it does a large adsorbed molecule, far too high. Short launches in RPBE start each run, seed its spins, and print the charges of r²SCAN+rVV10's orbitals, which they then hold still. Their energies and forces, of which VASP can warn, aren't used. HSE06's exact exchange is on VASP's coarser grid (PRECFOCK = Fast), which by an estimate puts about 1% of such cases off by 0.02 to 0.05 eV, or over 10% of a small value.", "search": "Paths were searched with the potential PET-MAD (PET-MAD-S 1.6, learned from r²SCAN without spin), with D3(BJ) added. From 4 choices of reacting atoms it relaxed 80 poses with the bonds half made, tried to climb from 4 of them to saddles, and drove the bonds from 10 other starts, and found 10 paths, repeats included. The choices were of these sorts: over two bonded atoms; over two atoms that aren't bonded. One of the lowest paths was then tried in DFT. A lower path, or another reaction altogether, may exist. Any barrier between the gas and the path's start wasn't searched for in DFT. Beside those counts, a second search from 24 new starts, with another learned potential, offered DFT no further path.", "zero_point_terms": "They are harmonic, from the vibrations of 8 atoms at and around the reacting bonds, with all the others held. DFT's are from central differences of 0.03 Å, which soften the turning of an X–H, so that a free H₂'s or HF's reads up to about 200i cm⁻¹. "}, "known_errors": ["This sort of step hasn't been checked against measurements. Where 17 saddles from the same search were set against experiments, mostly for small molecules on silicon and metals, r²SCAN+rVV10's energy from the gas was off by 0.38 eV on average (70% of their mean size), and too low in 16. These checks, and any counts of repeated searches, are from calculations in our DFT code, another code. The quickest 26 of 28 steps that were searched afresh in both codes had the same sort of outcome, though in one a search found only a part of the path. Their r²SCAN+rVV10 barriers and other energies differed by a mean 0.018 eV (under 2%), and by at most 0.05 eV but for two reaction energies (0.13 and 0.28 eV), whose searches probably found different products. The other 2 weren't compared.", "In a random 44 steps with a whole barrier, a harder search from another seed moved that by a mean 0.04 eV (3%), and lowered no highest saddle by over 0.05 eV, but in two it found only a barrier 0.3 or 0.5 eV (5 or 48%) higher. Of eight with a partial or stray path, it lowered one by 1.05 eV (75% of those barriers' mean). Of 11 with no barrier, it gave a saddle in one. ", "Energies are electronic ones, extrapolated to no smearing, with no zero-point, thermal or entropy terms and no spin–orbit coupling. They hold for this slab and coverage, and the slab's size wasn't varied for this case."], "reacting_bonds": {"mechanism_searched": "The molecule's Br is drawn towards Al, but may end elsewhere. Its H is drawn towards N, but may end elsewhere.", "site_and_mechanism": "over two bonded atoms", "bonds_to_break": ["Br97–H98"], "pairs_that_the_search_drew_together": ["Al85–Br97", "N91–H98"]}, "outcome": "No barrier was found along this path. DFT followed it downhill to the reacted state. It starts 0.31 eV below the reactants apart, with the gas's nearest atom 2.6 Å from one of the surface's.", "values": [{"quantity": "barrier from the path's start to its end", "definition": "No saddle was found, in r²SCAN+rVV10. The other methods didn't test that.", "eV": {"r²SCAN+rVV10": 0.0}}, {"quantity": "reaction energy", "definition": "The energy of the path's end less that of the reactants apart. It's negative where the step releases energy. The product is the minimum in which this path ends, and may not be the lowest.", "eV": {"r²SCAN+rVV10": -3.53, "HSE06-D3(BJ)": -3.65, "rev-vdW-DF2": -3.29, "RPBE": -2.87}, "agreement": "The slab's 3 methods with dispersion agree on the sign, and span 0.36 eV, or 10% of r²SCAN+rVV10's value. RPBE, without dispersion, has the same sign as r²SCAN+rVV10.", "zero_point_term_to_add_eV": {"r²SCAN+rVV10": 0.17}}], "notes": ["A separate search over sites and conformers found no product of this equation alone that lies more than 0.05 eV below this path's."], "states": {"about": "All of these are r²SCAN+rVV10's, unless a key names another method. An atom's number is its place in the cell, and a bonded neighbour is any atom within about 1.3 times the sum of the covalent radii, which at a saddle can be a mere contact. Energies count from the surface before the step, with any arriving gas far away. Stiff vibrations are the harmonic ones above 1300 cm⁻¹, of the atoms around the reacting bonds alone. A slab's gap and edges are those of the whole thin slab at its k-points, surface states and underside included, so they aren't the material's own. Where a molecule has no bound empty level, its LUMO is a state of its box. The dipole is the whole cell's, and is positive where its positive end is on top. Bader's charges are from VASP's smooth valence density, in basins that critic2 found, and in tests lay up to 0.23 e from those of our DFT code (about 6% of Si's, and 10% of H's). ", "in_order": [{"state": "the surface before the step", "is": "a minimum", "bonded_neighbours_Å": {"Al85": "N91 1.76, N81 1.83, N79 1.83", "N91": "Al85 1.76, Al76 1.83, Al74 1.83"}, "bader_charges_e": {"Al85": 2.34, "N91": -2.33}, "gap_eV": {"r²SCAN+rVV10": 3.12, "HSE06-D3(BJ)": 3.89}, "band_edges_from_the_vacuum_eV": {"r²SCAN+rVV10": {"highest_filled": -5.85, "lowest_empty": -2.73}, "HSE06-D3(BJ)": {"highest_filled": -6.34, "lowest_empty": -2.45}}, "dipole_e_Å": -0.01}, {"state": "the arriving gas", "is": "a molecule of HBr", "lengths_Å": {"Br97–H98": 1.42}, "stiff_vibrations_per_cm": [2650], "bonded_neighbours_Å": {"Br97": "H98 1.42", "H98": "Br97 1.42"}, "bader_charges_e": {"Br97": -0.13, "H98": 0.13}, "homo_lumo_gap_eV": {"r²SCAN+rVV10": 6.77, "HSE06-D3(BJ)": 7.31}}, {"state": "the path's start", "is": "no minimum, but the point from which DFT's free relaxation began, as the potential's search placed it", "energy_eV": -0.31, "lengths_Å": {"Br97–H98": 1.44, "Al85–Br97": 4.17, "N91–H98": 2.56}}, {"state": "the path's end", "is": "a minimum", "energy_eV": -3.53, "lengths_Å": {"Br97–H98": 2.9, "Al85–Br97": 2.3, "N91–H98": 1.02}, "stiff_vibrations_per_cm": [3414], "bonded_neighbours_Å": {"Al85": "N81 1.88, N79 1.88, N91 1.91, Br97 2.30", "N91": "H98 1.02, Al76 1.88, Al74 1.88, Al85 1.91", "Br97": "Al85 2.30", "H98": "N91 1.02"}, "bader_charges_e": {"Al85": 2.39, "N91": -2.05, "Br97": -0.81, "H98": 0.42, "sum over the atoms from the gas": -0.39}, "gap_eV": {"r²SCAN+rVV10": 2.97, "HSE06-D3(BJ)": 3.73}, "dipole_e_Å": -0.31}]}, "structures": {"about": "Positions in Å of the reacting groups and the atoms that hold them, with the vacuum along +z. The minima and saddles are r²SCAN+rVV10's. The slab is periodic in its plane, so two bonded atoms may be printed a cell apart.", "the path's start": "Al74 -4.67 8.76 14.11; Al76 -1.94 10.22 14.11; N79 -3.23 6.05 14.02; N81 -0.49 7.51 14.02; Al85 -2.20 7.42 14.67; N91 -3.03 8.97 14.90; Br97 -2.67 8.19 18.74; H98 -2.94 8.77 17.46", "the path's end": "Al74 -4.71 8.74 14.03; Al76 -1.90 10.24 14.03; N79 -3.22 6.07 14.01; N81 -0.51 7.52 14.01; Al85 -2.13 7.29 14.93; N91 -3.03 8.97 14.84; Br97 -1.94 6.95 17.20; H98 -3.15 9.20 15.83"}, "run_times": ["search for the step's paths with the learned potential PET-MAD and D3(BJ) (98 atoms): 270 s on 16 vCPUs (AMD EPYC).", "starts for a second search with the learned potential PET-MAD and D3(BJ) (98 atoms): 137 s on 8 vCPUs (AMD EPYC).", "searches for saddles and their ends with a learned potential, and not DFT (98 atoms): 7 s on one shared H100.", "r²SCAN+rVV10 relaxation in VASP, with the learned potential PET-MAD choosing the steps (96 atoms): 227 s on 16 vCPUs (AMD EPYC).", "r²SCAN+rVV10 single point in VASP, after a rough start in RPBE, 6 runs (96 to 98 atoms): 160 to 236 s each on 32 vCPUs (AMD EPYC, Intel Xeon).", "r²SCAN+rVV10 relaxation of a molecule in VASP, with the learned potential PET-MAD choosing the steps (2 atoms): 61 s on 8 vCPUs (AMD EPYC).", "r²SCAN+rVV10 single point of a molecule in VASP, after a rough start in RPBE (2 atoms): 95 s on 8 vCPUs (AMD EPYC).", "r²SCAN+rVV10 search for saddles and their ends in VASP, with the learned potential PET-MAD choosing the steps (98 atoms): 826 s on 32 vCPUs (AMD EPYC).", "search for the lowest product with the learned potential PET-MAD and D3(BJ) (98 atoms): 250 s on 16 vCPUs (AMD EPYC).", "r²SCAN+rVV10 relaxation in VASP, with the learned potential PET-MAD choosing the steps, 3 runs (98 atoms): 220 to 323 s each on 32 vCPUs (AMD EPYC).", "rev-vdW-DF2 single point of a molecule in VASP, after a rough start in RPBE (2 atoms): 32 s on 8 vCPUs (AMD EPYC).", "RPBE single point of a molecule in VASP, after a rough start in RPBE (2 atoms): 15 s on 8 vCPUs (AMD EPYC).", "HSE06-D3(BJ) single point of a molecule in VASP, after a rough start in RPBE (2 atoms): 23 s on 8 vCPUs (AMD EPYC).", "rev-vdW-DF2 single point in VASP, after a rough start in RPBE, 2 runs (96 to 98 atoms): 88 to 252 s each on 16 vCPUs (AMD EPYC, Intel Xeon).", "RPBE single point in VASP, after a rough start in RPBE, 2 runs (96 to 98 atoms): 129 to 148 s each on 16 vCPUs (AMD EPYC).", "HSE06-D3(BJ) single point in VASP, after a rough start in RPBE, 2 runs (96 to 98 atoms): 201 to 527 s each on 32 vCPUs (AMD EPYC).", "r²SCAN+rVV10 force constants by finite differences in VASP, 2 runs (96 to 98 atoms): 1,542 to 1,970 s each on 32 vCPUs (AMD EPYC).", "r²SCAN+rVV10 force constants by finite differences in VASP (2 atoms): 238 s on 8 vCPUs (AMD EPYC)."]}